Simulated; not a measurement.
{"formula": "Ba3PuTe4", "space_group": "Cmmm", "property": "magnetic ground state among collinear orders", "method": {"name": "r²SCAN+rVV10", "program": "dft", "known_error": "On compounds of Ce, Yb and the actinides in our tests, it told rightly whether a magnet has a net moment or is an antiferromagnet in 29 of 41, and gave moments to 30 of 43 that have no magnetic order."}, "notes": ["The moments are spins alone, and a site's is that within a sphere whose radius is about 0.4 of its atom's shortest bond.", "A label such as Te1 counts that element's sites, in the structure's order.", "The values with spin–orbit coupling rest on a further run, with no atom moved and the spins started along c. All the others leave it out. A small change in an actinide's spin doesn't show that the coupling matters little.", "The polarisation is averaged over about 0.1 eV.", "A partly filled 5f shell has several states in r²SCAN, and a calculation can end in one that is up to 0.1 eV per atom above the lowest, with another gap and another ranking of the magnetic orders. In our tests, r²SCAN's volumes for metals with moments on plutonium ran from 6% too small to 10% too large.", "The moments on plutonium are the spins alone, without the orbital moment, which opposes the spin and is usually as large or larger. The real moments on plutonium, and their order, may be quite different, and in many such metals they vanish. With five 5f electrons plutonium's real moment is about 1 μB at most, and with six it is zero, so a larger spin here doesn't mean a larger real moment.", "r²SCAN+rVV10 can give a metal moments that are too large, or that the real one lacks, and can choose the wrong order."], "caution": "Some of these results are doubtful; see the notes after them.", "structure": {"cell": {"a": 9.729, "b": 13.702, "c": 4.818}, "sites": [["Ba", "2a", 0, 0, 0], ["Ba", "4f", 0.25, 0.25, 0.5], ["Pu", "2b", 0.5, 0, 0], ["Te", "4h", 0.2675, 0, 0.5], ["Te", "4i", 0, 0.259, 0]], "relaxed_in": "r²SCAN+rVV10", "starting_structure": "a calculated one from the Alexandria database"}, "values": {"magnetic_order": "ferromagnetic", "kind_of_order_is_decided_in_this_method": true, "net_moment_μB_per_formula_unit": 5.85, "magnetisation_T": 0.21, "site_moments_μB": {"Pu": 5.46, "Te1": -0.04}, "spin_polarisation_at_fermi_level_percent": 69, "with_spin_orbit": {"sizes_of_spin_moments_μB": {"Pu": 5.25}, "net_spin_moment_μB_per_formula_unit": 5.64}, "without_it_on_the_same_k_points": {"sizes_of_spin_moments_μB": {"Pu": 5.47}, "net_spin_moment_μB_per_formula_unit": 5.89}, "list_of_orders": [{"order": "parallel spins", "energy_meV_per_magnetic_atom": 0}, {"order": "spins opposed in none of the Pu–Pu pairs at 4.82 Å and half at 8.40 Å", "energy_meV_per_magnetic_atom": 3.3}, {"order": "spins opposed in none of the Pu–Pu pairs at 4.82 Å and all at 8.40 Å", "energy_meV_per_magnetic_atom": 4.9}, {"order": "spins opposed in half of the Pu–Pu pairs at 4.82 Å and none at 8.40 Å", "energy_meV_per_magnetic_atom": 25}, {"order": "spins opposed in all of the Pu–Pu pairs at 4.82 Å and all at 8.40 Å", "energy_meV_per_magnetic_atom": 39}]}, "ground_state": {"method": "r²SCAN+rVV10", "program": "dft", "energy_above_hull_meV_per_atom": 46}, "notes_on_the_results": {"notes": ["By their coarse meshes of k-points, the list's energies can be several meV off.", "This is the lowest state found from seven collinear starts. The list's distances and energies, per Pu, are from rougher runs with fewer k-points, on the structure relaxed from parallel spins. With the two compared states relaxed and with the full k-points, the best other state lies 6.3 meV per Pu higher. The list leaves out further states, from +40 up.", "It isn't a half-metal: the minority spin has a gap of 1.82 eV, but the Fermi level lies 0.25 eV above it. DFT can miss strong correlation in the 5f bands of plutonium, so the real states at the Fermi level may be quite different.", "Spin–orbit coupling takes the ground state's density of states at the Fermi level from 0.43 to 0.71 per eV per atom. So large a change may come from a sharp peak, and is then unreliable."]}}